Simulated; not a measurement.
{"formula": "CsGaThS4", "space_group": "P2_1/m", "property": "refractive index and optical absorption", "method": {"name": "r²SCAN+rVV10 by independent particles, moved to HSE06's gap, without excitons, local fields, phonons or spin–orbit coupling", "program": "dft", "known_error": "In our tests on 54 crystals with direct gaps over 1.2 eV, it missed the refractive index measured below the gap by 3% on average, while Abbe numbers were about a quarter too high, and absorption near the edge was often only half the measured."}, "notes": ["The onsets share the error of HSE06's gap. In our tests on 150 semiconductors to which it gave 1 to 4 eV, HSE06 missed the measured gap by 0.3 eV on average, and was up to about 1 eV too narrow in ionic ones.", "Coordinates of k are in the reciprocal axes of the conventional cell.", "The remaining notes are on the crystal's structure and ground state.", "The gap in r²SCAN+rVV10 is typically 20 to 30% too narrow, by our tests."], "values": {"refractive_index_at_long_wavelengths": 2.27, "electronic_permittivity": 5.16, "refractive_index_at_589_nm": 2.38, "refractive_index_at_589_nm_by_polarisation": {"nearly perpendicular to the ab plane": 2.31, "along b": 2.4, "at 7° from a": 2.44}, "birefringence_at_long_wavelengths": 0.099, "birefringence_at_589_nm": 0.127, "abbe_number": 16, "onset_of_direct_absorption_at_1_per_μm_eV": 3.66, "onset_above_band_gap_eV": 0.6, "onset_of_direct_absorption_at_10_per_μm_eV": 3.86, "direct_absorption_at_589_nm_per_μm": 0, "efficiency_of_an_ideal_solar_cell_0.5_μm_thick_by_direct_absorption_percent": 0.9}, "structure": {"cell": {"a": 6.514, "b": 6.687, "c": 9.436, "beta": 109.55}, "sites": [["Cs", "2e", 0.2463, 0.25, 0.4428], ["Ga", "2e", 0.715, 0.25, 0.8304], ["Th", "2e", 0.2653, 0.25, 0.9479], ["S", "2e", 0.9132, 0.25, 0.6785], ["S", "2e", 0.9357, 0.25, 0.0743], ["S", "4f", 0.4793, 0.5095, 0.802]], "relaxed_in": "r²SCAN+rVV10", "starting_structure": "a calculated one from the Alexandria database"}, "ground_state": {"method": "r²SCAN+rVV10", "program": "dft", "energy_above_hull_meV_per_atom": 43, "magnetic_order": "none"}, "notes_on_the_results": {"notes": ["Every transition is moved up by 0.51 eV, which makes the least direct gap 3.28 eV, as in HSE06. The band gap in HSE06 is 3.05 eV, and without phonons nothing is absorbed between the two.", "The transition across r²SCAN+rVV10's least direct gap, at a point near k = (0.39, 0, −0.12), is weak: its Kane energy 2|p|²/m is 0.02 eV, as a mean over polarisations. The first transition at that point whose mean Kane energy is 1 eV or more lies 0.86 eV higher.", "Direct absorption that is under 1 per μm, but can still matter in a thick piece, begins at the least direct gap of 3.28 eV.", "Some polarisation reaches 1 per μm at 3.51 eV, and at 3.80 eV all of them do, a spread of 0.29 eV. The first polarisation lies along b and the last at 54° from a, 90° apart.", "Up to 10 eV, the mean ε₂, smoothed by 0.1 eV, has peaks of 6.6 at 4.9 eV, 6.4 at 5.7 eV and 7.7 at 7.2 eV.", "Sunlight (AM1.5G) offers 1.6 mA/cm² above the band gap of 3.05 eV, of which a film 500 nm thick on a mirror, with no reflection at its front, absorbs 0.3 by direct transitions. With only the radiative loss of a perfect absorber with that gap, a film's efficiency would be 0.9%."]}, "run_times": {"this_property": ["HSE06 single point with band energies (14 atoms, 24 k-points, bands at 5 k-points): 26 s on 16 vCPUs (Intel Xeon).", "r²SCAN+rVV10 single point with independent-particle optics (14 atoms, 54 k-points, 152 bands, k·p interpolation between the k-points): 2.4 min on 4 vCPUs (Intel Xeon).", "r²SCAN+rVV10 single point with independent-particle optics (14 atoms, 54 k-points, 1 k-point for the optics, 54 empty bands): 71 s on 4 vCPUs (Intel Xeon).", "Together these used 21 vCPU-minutes."]}}